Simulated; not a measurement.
{"formula": "ScZnAl2", "space_group": "P4/mmm", "property": "optical response and colour of a metal", "method": {"name": "r²SCAN", "program": "dft", "known_error": "In our tests on 21 metals, its reflectance near 633 nm missed the measured one by 4 percentage points in the median, but by 19 to 28 in copper, TiN and AuAl₂, and in an earlier test by 38 in VN."}, "notes": ["The spectrum is that of independent particles, without local fields or spin–orbit coupling. The free electrons' damping isn't calculated, but taken as 0.1 eV. The transitions between bands are smeared by 0.1 eV, and their lifetimes, which would smooth peaks and dips, are left out.", "A reflectance is a flat surface's at normal incidence, and the colour is that of its mirror reflection in daylight. They and ε are means over polarisations. The film is free-standing and has that mean ε, and the sunlight is AM1.5G. The sphere is far smaller than the wavelength, and a value for a range is a mean over photon energy. The dip is the lowest clear local minimum from 390 to 750 nm, and its place is only rough.", "The lowest plasmon is taken as the first energy at which ε₁ rises through zero with an ε₂ under 2, or under 5 if that zero is sharp. The strongest peak of energy loss can lie far higher. Over 8 eV ε₁ often grazes zero, so the plasmon can be many eV wide, and another zero could have counted. Its energy hasn't been tested against measurement."], "values": {"unscreened_plasma_energy_of_free_electrons_eV": 5.61, "least_unscreened_plasma_energy_over_polarisations_eV": 5.51, "polarisation_of_plasmon_and_onset": "none, as they are those of the mean ε", "lowest_plasmon_eV": 15.08, "interband_onset_eV": null, "reflectance_percent": {"450 nm": 59, "550 nm": 60, "633 nm": 55, "650 nm": 54}, "permittivity_at_633_nm": {"ε1": 7.7, "ε2": 28}, "dip_in_reflectance": {"wavelength_nm": 700, "reflectance_percent": 51}, "interband_ε2": {"0.5 eV": 22, "0.75 eV": 22, "1 eV": 21, "1.25 eV": 21, "1.5 eV": 20, "2 eV": 28, "3 eV": 15, "5 eV": 13}, "colour_CIELAB": {"L*": 81, "a*": -3, "b*": 0, "C*": 3}, "sunlight_absorbed_by_an_opaque_piece_percent": 41, "daylight_through_a_10_nm_film_percent": 15, "width_of_hyperbolic_range_eV": 0.0, "absorption_of_a_small_sphere_in_water_um2_per_um3": {"400 to 700 nm": 12, "700 to 1350 nm": 5.9}, "mean_interband_ε2_from_800_to_2500_nm": 21}, "structure": {"cell": {"a": 4.07, "c": 4.049}, "sites": [["Sc", "1a", 0, 0, 0], ["Zn", "1c", 0.5, 0.5, 0], ["Al", "2e", 0, 0.5, 0.5]], "relaxed_in": "r²SCAN", "starting_structure": "a calculated one, made by putting other elements into a structure from the Materials Project or the Crystallography Open Database and relaxing it with the learned potential PET-OMat"}, "ground_state": {"method": "r²SCAN", "program": "dft", "energy_above_hull_meV_per_atom": 3, "magnetic_order": "none"}, "notes_on_the_results": {"notes": ["The free electrons' plasma energy is 5.61 eV (5.5 across c and 5.8 along c). The mean ε₁ first rises through zero at 1.30 eV, but with an ε₂ of 23 that is too damped to count as a plasmon. The lowest zero that is sharp, or has little loss, is the plasmon at 15.08 eV.", "Up to 8 eV, the mean ε₂ of the transitions between bands has local peaks of 29 at 2.1 eV and 14 at 4.6 eV. It is already over 1 at 0.3 eV, the lowest energy that is looked at, so no onset is given. A clear window, in which it stays under 1 just above the plasmon, is looked for only where the plasmon lies under 5 eV.", "At 633 nm, depending on the polarisation, it reflects 57% across c and 51% along c, a contrast of 6 points.", "The absorption of a small sphere of it in water has no strong, clear peak between 0.5 and 5 eV, but rises to 42 μm² per μm³ by 5 eV. The sphere's plasmon needs ε₁ near −3.5 and a small ε₂.", "From 1.21 eV to 1.54 eV, ε₁ is negative for one polarisation and positive for another, and that is the widest of several such stretches. But to count as hyperbolic it has to be larger in size than ε₂ in both, and no such range is 0.05 eV wide. Within that stretch it comes nearest at 1.38 eV, where ε is 2.9 + 22i across c and −2.7 + 22i along c."]}, "run_times": {"this_property": ["r²SCAN single point with independent-particle optics (4 atoms, 864 k-points, 42 bands, k·p interpolation between the k-points): 30 s on 4 vCPUs (AMD EPYC)."]}}